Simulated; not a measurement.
{"material": "amorphous Ge₂₆Se₇₄", "nominal_atomic_percent": {"Ge": 26.0, "Se": 74.0}, "how_its_cells_were_made": "A learned potential (a NEP) cooled 6 melts of about 100 atoms (starting temperature 1200 K) at 0.7 K/ps, under 0.3 GPa, and another, PET-MAD, annealed them. VASP, in r²SCAN+rVV10 without spin, then relaxed each glass's atoms and volume at 0 K. The melts were cooled under a load, which was chosen to bring six trial glasses near their measured densities. So fast a quench leaves more disorder than a real glass has, and the composition may really crystallise or unmix.", "cell": "Number 3 of 6. One cell's values scatter about the glass's.", "atoms_in_the_cell": {"Ge": 26, "Se": 74}, "structure": {"method": "A learned potential's quench, last relaxed in r²SCAN+rVV10 by our DFT code.", "cubic_cell_side_angstrom": 14.613, "positions_angstrom": {"Ge": [[1.62, 6.28, 9.85], [2.96, 3.32, 3.63], [13.92, 0.77, 3.93], [0.32, 10.68, 0.12], [1.04, 13.35, 2.32], [7.26, 9.13, 10.85], [13.27, 11.35, 7.81], [13.48, 4.36, 9.3], [9.24, 6.67, 3.86], [1.91, 11.66, 7.28], [8.95, 13.35, 0.53], [1.03, 5.24, 6.24], [8.97, 2.96, 3.36], [8.71, 11.73, 11.81], [12.08, 8.46, 4.67], [1.57, 13.16, 10.02], [5.36, 6.71, 10.38], [5.96, 3.24, 11.06], [1.64, 13.83, 13.51], [8.03, 0.62, 12.17], [5.53, 11.51, 6.46], [6.02, 2.1, 5.13], [6.35, 11.13, 1.78], [6.11, 5.08, 3.32], [9.74, 11.4, 3.67], [12.46, 0.36, 7.5]], "Se": [[13.01, 3.85, 14.23], [2.39, 6.64, 7.66], [10.89, 2.04, 8.17], [3.22, 7.15, 11.37], [0.74, 11.0, 2.44], [5.63, 4.26, 13.18], [11.78, 12.99, 8.62], [13.47, 4.44, 6.96], [12.54, 6.82, 3.01], [11.92, 2.74, 10.14], [6.41, 11.09, 11.94], [1.03, 3.02, 2.22], [10.46, 7.31, 1.94], [7.41, 3.78, 1.79], [1.27, 1.52, 13.04], [12.14, 9.37, 7.85], [5.73, 0.22, 12.69], [5.7, 9.5, 0.16], [5.18, 13.02, 4.66], [14.58, 11.95, 5.94], [9.01, 13.73, 10.61], [1.49, 14.44, 4.37], [8.4, 10.03, 2.31], [2.99, 12.74, 11.84], [4.76, 1.22, 10.8], [11.99, 10.64, 3.67], [0.66, 6.67, 4.46], [5.43, 4.64, 9.23], [10.81, 2.07, 2.12], [0.72, 10.96, 9.33], [8.11, 1.09, 4.57], [8.93, 11.66, 5.92], [6.15, 4.39, 5.57], [2.25, 9.89, 13.62], [3.85, 5.29, 2.63], [14.33, 7.73, 10.08], [13.78, 8.18, 6.3], [7.15, 14.46, 7.58], [12.06, 14.57, 5.2], [9.25, 0.89, 14.18], [6.91, 7.14, 12.13], [13.94, 3.13, 3.86], [8.28, 2.72, 11.1], [13.11, 9.14, 14.52], [6.08, 8.44, 8.9], [12.55, 6.23, 10.39], [6.95, 7.25, 3.47], [7.3, 9.99, 5.95], [9.98, 8.0, 5.67], [13.64, 14.46, 1.75], [2.93, 2.37, 14.53], [10.18, 13.48, 2.55], [3.3, 4.38, 13.35], [6.62, 13.32, 0.93], [9.49, 9.89, 10.52], [2.91, 13.71, 0.86], [0.01, 1.09, 8.18], [3.54, 10.11, 6.64], [14.13, 7.3, 13.48], [2.87, 13.66, 8.12], [9.86, 11.57, 13.86], [4.51, 11.16, 3.3], [5.41, 1.43, 7.34], [4.55, 1.58, 3.33], [9.83, 4.59, 4.83], [2.39, 8.0, 0.37], [14.51, 5.51, 0.41], [10.93, 3.95, 0.62], [14.47, 0.18, 10.33], [1.02, 4.03, 10.28], [6.2, 12.56, 8.51], [4.26, 8.51, 1.77], [14.18, 12.67, 13.58], [2.38, 3.27, 5.93]]}}, "density": {"method": "The volume that VASP's r²SCAN+rVV10 gave after the learned potential's quench.", "known_error": "It was about 4% under the measured density in 32 chalcogenide glasses and films.", "g_per_cm3": 4.11}, "thermal_conductivity": {"method": "Calculated by the harmonic theory of Allen and Feldman, in r²SCAN+rVV10 without spin, by our plane-wave PAW DFT code. That relaxed the cell's atoms again at its volume, to 0.003 eV/Å, and found its force constants by perturbation theory, at 300 eV and Γ. They were interpolated to 4×4×4 wavevectors, with the long-ranged forces of the Born charges. A mode's diffusivity sums its couplings to the others by the heat flux, and we gave that sum's delta function a Gaussian's standard deviation of 0.4 meV, which is four spacings of the lower half of the modes. The modes have Bose–Einstein statistics, and the structure is frozen at every temperature. Anharmonicity, the long free paths of sound waves, any electrons' heat and a film's interfaces are left out.", "known_error": "It usually reads low, and it failed its check on changes. For about 35 chalcogenide glasses and films at room temperature, it gave a median of about 0.75 of the measured value, and 0.6 to 1.15 for eight in ten. Most bulk selenides read about 0.7, as did Ge₂Sb₂Te₅, the best-measured film, while one laboratory's films and two Te-rich glasses mostly read high. It followed the changes among bulk Ge–Ga–Se glasses, but among like tellurides it did worse than assuming none. Other temperatures are unchecked, and many such glasses soften or crystallise below 600 K.", "at_300_k_w_per_m_k": 0.138, "along_x_y_and_z_at_300_k_w_per_m_k": [0.121, 0.169, 0.124], "by_temperature_w_per_m_k": {"100 K": 0.121, "150 K": 0.13, "200 K": 0.134, "250 K": 0.137, "300 K": 0.138, "400 K": 0.139, "500 K": 0.14, "600 K": 0.14}}, "dielectric_response": {"method": "Perturbation theory in r²SCAN+rVV10 by our DFT code, on one shifted k-point, with the ions' part from the harmonic modes at Γ. One soft mode can dominate that part in a cell.", "known_error": "These weren't checked against measurements, and defect levels in a quenched cell's gap can inflate them. In 99 chalcogenide cells the electronic constant was a median 6% above that of a method in VASP, and the static one 9%.", "electronic_dielectric_constant": 6.16, "static_dielectric_constant": 8.5, "mean_born_charges_e": {"Ge": 2.33, "Se": -0.82}}, "run_times": ["r²SCAN+rVV10 relaxation, perturbation theory with a field and Allen–Feldman sums in our DFT code (100 atoms): 1,202 s on 16 vCPUs (AMD EPYC)."]}